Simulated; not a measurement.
{"formula": "U2Sn2S7", "space_group": "Imm2", "property": "magnetic ground state among collinear orders", "method": {"name": "r²SCAN", "program": "dft", "known_error": "On compounds of Ce, Yb and the actinides in our tests, it told rightly whether a magnet has a net moment or is an antiferromagnet in 29 of 41, and gave moments to 30 of 43 that have no magnetic order. Its competing phases and elements may have used any of our builds. Put on one zero, their energies agreed within 0.13 meV per atom in nine of ten, but about one magnetic run in fifty ended in another state."}, "notes": ["The moments are spins alone, and a site's is that within a sphere whose radius is about 0.4 of its atom's shortest bond.", "A label such as S2 counts that element's sites, in the structure's order.", "The values with spin–orbit coupling rest on a further run, with no atom moved and the spins started along c. All the others leave it out. A small change in an actinide's spin doesn't show that the coupling matters little.", "A partly filled 5f shell has several states in r²SCAN, and a calculation can end in one that is up to 0.1 eV per atom above the lowest, with another gap and another ranking of the magnetic orders.", "The moments on uranium are the spins alone, without the orbital moment, which opposes the spin and is usually as large or larger. The real moments on uranium, and their order, may be quite different, or they may vanish.", "r²SCAN puts the filled 5f levels of uranium too high and the empty ones too low, so the real gap may be much wider than r²SCAN's.", "The ground state's two gaps alone don't show whether spin–orbit coupling has inverted the bands."], "caution": "Some of these results are doubtful; see the notes after them.", "values": {"magnetic_order": "antiferromagnetic", "kind_of_order_is_decided_in_this_method": true, "net_moment_μB_per_formula_unit": 0.0, "site_moments_μB": {"U": [1.34, -1.34], "S2": [0.09, -0.09], "S3": [0.12, -0.12, 0.06, -0.06], "S4": [0.1, -0.1, 0.04, -0.04]}, "with_spin_orbit": {"sizes_of_spin_moments_μB": {"U": 1.18}}, "without_it_on_the_same_k_points": {"sizes_of_spin_moments_μB": {"U": 1.34}}, "list_of_orders": [{"order": "the ground state's order (spins opposed in none of the U–U pairs at 3.79 Å, half at 4.79 Å and all at 6.99 Å)", "energy_meV_per_magnetic_atom": -2.7}, {"order": "spins opposed in none of the U–U pairs at 3.79 Å, all at 4.79 Å and none at 6.99 Å", "energy_meV_per_magnetic_atom": -2.2}, {"order": "spins opposed in none of the U–U pairs at 3.79 Å, half at 4.79 Å and none at 6.99 Å", "energy_meV_per_magnetic_atom": -2.2}, {"order": "spins opposed in none of the U–U pairs at 3.79 Å, none at 4.79 Å and all at 6.99 Å", "energy_meV_per_magnetic_atom": -1.1}, {"order": "parallel spins", "energy_meV_per_magnetic_atom": 0}]}, "structure": {"cell": {"a": 3.781, "b": 14.597, "c": 8.781}, "sites": [["U", "4d", 0, 0.2396, 0], ["Sn", "2a", 0, 0, 0.2458], ["Sn", "2b", 0, 0.5, 0.2423], ["S", "2a", 0, 0, 0.946], ["S", "4d", 0, 0.1318, 0.5118], ["S", "4d", 0, 0.3181, 0.3026], ["S", "4d", 0, 0.3483, 0.6862]], "relaxed_in": "r²SCAN", "starting_structure": "a calculated one from the Alexandria database"}, "ground_state": {"method": "r²SCAN", "program": "dft", "energy_above_hull_meV_per_atom": 126}, "notes_on_the_results": {"notes": ["By their coarse meshes of k-points, the list's energies can be several meV off.", "Spins are parallel out to 3.78 Å, and opposed in half of the U–U pairs at 4.79 Å. The spins form (011) layers 3.6 to 3.9 Å apart, two up and two down. The pairs that S bridges at over 140° are U–S–U at 7.00 Å (165°), all opposed.", "This is the lowest state found from ten collinear starts. The list's distances and energies, per U, are from rougher runs with fewer k-points, on the structure relaxed from parallel spins. With the two compared states relaxed and with the full k-points, this state lies 3.9 meV per U below parallel spins. The list leaves out further states, from −0.5 up."]}}